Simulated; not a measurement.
{"formula": "Rb2TiI4F2", "space_group": "C2/m", "property": "band gap", "method": {"name": "HSE06, without phonons or spin–orbit coupling, but for the values that name the coupling", "program": "dft", "known_error": "We have no test on such crystals, and in our tests on other compounds of early transition metals HSE06 was usually wider than the measured gap, mostly an edge of absorption, by 0.4 to 1.0 eV."}, "notes": ["The change that spin–orbit coupling makes to the gap is from HSE06 made self-consistent with it.", "Coordinates of k are in the reciprocal axes of the conventional cell."], "caution": "The crystal's structure or ground state is in some doubt; see the notes after the results.", "values": {"band_gap_eV": 1.77, "gap_type": "indirect", "valence_top_at": "zone-boundary point k = (0, 0, 0.5)", "conduction_bottom_at": "zone-boundary point k = (1, 0, −0.5)", "least_direct_gap_eV": 1.87, "least_direct_gap_at": "zone-boundary point k = (0, 0, 0.5)", "band_gap_with_spin_orbit_eV": 1.73, "least_direct_gap_with_spin_orbit_eV": 1.83}, "structure": {"cell": {"a": 12.287, "b": 8.029, "c": 6.425, "beta": 102.3}, "sites": [["Rb", "4i", 0.3407, 0, 0.1745], ["Ti", "2a", 0, 0, 0], ["I", "8j", 0.104, 0.2452, 0.2802], ["F", "4i", 0.1221, 0, 0.881]], "relaxed_in": "r²SCAN+rVV10", "starting_structure": "a calculated one from the Alexandria database"}, "ground_state": {"method": "r²SCAN+rVV10", "program": "dft", "energy_above_hull_meV_per_atom": 48, "band_gap_eV": 0.99, "band_gap_with_spin_orbit_eV": 0.95, "magnetic_order": "none"}, "notes_on_the_results": {"notes": ["The remaining notes are on the crystal's structure and ground state.", "The crystal's strongest bonds, judged by their lengths, formed layers before its relaxation, and now form a three-dimensional network."]}, "run_times": {"this_property": ["HSE06 single point with band energies, 2 runs (9 atoms): 13 s (12 k-points, bands at 2 k-points) and 34 s (50 k-points, bands at 4 k-points) on 16 vCPUs (Intel Xeon).", "HSE06+SOC single point with band energies (9 atoms, 12 k-points, bands at 2 k-points): 1.8 min on 16 vCPUs (Intel Xeon).", "Together these used 41 vCPU-minutes."]}}